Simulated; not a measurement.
{"material": "amorphous SiO₂/largely crystalline HfO₂ with an oxide layer of 50% Gd and 50% Sm, at 3.6×10¹⁴ cations/cm²", "family": "thinner and thicker dipole layers between amorphous silica and largely crystalline hafnia", "design": {"dopant": "Sm", "codopant": "Gd", "share": 50, "cations": 4}, "added_cations_1e14_per_cm2": {"Gd": 1.81, "Sm": 1.81}, "method": "Learned potentials made this structure. NEP89 quenched the two films, and PET-MAD relaxed them, and then, with every mass set to 25 u, melted the middle of the stack at 5000 K, held it at 3200 K for 4.5 ps, cooled it to 1400 K in 9 ps and then to 100 K, and relaxed it. r²SCAN in VASP at 420 eV (PAW, Γ point, dipole correction) then relaxed it for up to 12 steps, towards 0.12 eV/Å. Atoms tagged 0 stayed where the potentials put them, and those tagged 2 moved as one body. A threshold shift is the vacuum step of a blank, which is the same stack with a layer of HfO₂, less this stack's. The learned potential is poor for open 4f shells, so it melted Y in place of Gd, and only the DFT relaxation tells the two apart. There Gd is trivalent, with its 4f electrons held in the core, so their levels are left out of the gap. The learned potential is poor for open 4f shells, so it melted Y in place of Sm, and only the DFT relaxation tells the two apart. There Sm is trivalent, with its 4f electrons held in the core, so their levels are left out of the gap. Our DFT code has no PAW file of Eu, Gd or Yb with 4f in the core, so VASP calculated these cells. The undoped ones are our DFT code's. The blank's layer has as many cations as this one. What HSE06 adds to the blank is taken from a blank with eight. No cell was tested for whether bonds still join the silica to the hafnia.", "check_against_measurements": "At this dose the method failed its check. With La, Al and Y, mean shifts from the blank were 0.165 V off, where predicting no shift gives 0.166, though the three came out in the measured order. From the stack with no layer, which wasn't the check's zero, they were 0.05 V off. The measured values were interpolated or scaled from other doses, and the other elements and quantities are unchecked at this one. Measured with Gd alone, in other stacks: about −0.35 V from a cap of unknown dose, though +0.11 V without the gate's silicon overlayer (Caraveo-Frescas et al., Applied Physics Letters, 2012). No measured shift was compared for Sm.", "limits": "There is no silicon channel, gate metal or fixed charge, and the layer was put at the interface by hand. The potentials have no explicit long-range electrostatics. PET-MAD's energies favour large dipoles more than r²SCAN's do, so it probably exaggerates differences between layers. The slab's free faces can set its gap. The melt's height is fixed by an assumed volume for each oxide, which the added thickness mostly repeats.", "note": "This is one small glass. Its step scatters from glass to glass by 0.6 to 1.2 V, depending on the layer, so only the mean of many is a prediction. A state's shares are of its weight inside VASP's PAW spheres, and another division would give other shares.", "caution": "Some of these results are doubtful; see the notes after them.", "zero_of_the_shifts": "The blank only adds HfO₂ to HfO₂, which should shift nothing, yet its vacuum step lies 0.21 ± 0.05 V from that of the stack with no layer, for an unknown cause. So the zero of these shifts is unsure by about that much, and those from the blank were mostly more negative than the measured ones.", "threshold_shift_of_all_cells_V": {"mean": -0.301, "standard_error": 0.076, "cells": 128, "mean_from_the_stack_with_no_layer": -0.088}, "r2SCAN": {"vacuum_step_hafnia_less_silica_eV": -0.33, "slab_gap_eV": 4.078, "highest_filled_state_shares": {"O": 0.92, "Si": 0.0, "Hf": 0.08, "Gd": 0.0, "Sm": 0.0}, "lowest_empty_state_shares": {"O": 0.26, "Si": 0.08, "Hf": 0.54, "Gd": 0.08, "Sm": 0.04}, "threshold_shift_V": -1.462, "largest_force_left_eV_per_angstrom": 0.071, "dopants": {"Gd": {"effective_coordination_number": 4.82, "oxygen_bond_angstrom": 2.301, "share_of_its_oxygens_on_Si": 0.5, "share_of_its_oxygens_on_Hf": 0.6}, "Sm": {"effective_coordination_number": 6.87, "oxygen_bond_angstrom": 2.468, "share_of_its_oxygens_on_Si": 0.08, "share_of_its_oxygens_on_Hf": 0.92}}, "Si_O_Si_bridges": 42, "oxygens_on_one_Si": 11, "O_O_bonds": 0}, "structure_from_the_learned_potentials": {"cell_angstrom": [10.5, 10.5, 28.0], "elements": "O Si O O O O O O O O O O O Si Si Si O O Si Si O O O O Si Si O Si Si O Si O Si O O O O Si O Si Si O O O Si O O O O O Si O O O O O O O Si O Si O Si O O Si Si Si Si O O O O Hf O O O Hf O O O Hf O O Hf O O Hf Hf O O Hf O O O O Hf O O O O Hf Hf O Hf O Hf Hf O Hf O O O Hf O O Hf O O Hf O O O Hf Hf O Hf O O O O Hf Hf O O Hf O O O O O Hf O O Gd O O O O Sm O O Gd Sm", "tags": "1001100011101111001100100000111001101100011111010110100111100001110011001211212221112211222111111221212222212112122211212211211122122112211122211111111111", "positions_angstrom": [[9.721, 0.298, 11.628], [8.002, 7.991, 6.085], [7.133, 3.147, 7.456], [7.902, 6.613, 9.531], [1.304, 4.837, 10.781], [8.863, 3.274, 5.548], [6.727, 7.056, 5.699], [1.797, 2.548, 8.535], [1.034, 8.872, 11.222], [4.411, 5.248, 12.808], [2.741, 6.835, 10.715], [3.029, 1.208, 6.621], [2.207, 1.431, 17.657], [6.263, 9.886, 12.014], [9.871, 1.904, 11.893], [2.519, 8.268, 11.379], [7.755, 9.486, 5.424], [6.931, 1.698, 5.199], [4.948, 4.669, 11.459], [4.051, 8.697, 13.925], [6.109, 5.636, 7.831], [7.339, 0.576, 7.56], [0.066, 2.509, 10.558], [2.779, 5.827, 8.437], [5.842, 5.8, 6.244], [6.678, 1.872, 8.327], [9.803, 2.257, 8.004], [6.895, 0.259, 6.001], [4.739, 9.106, 9.557], [0.158, 2.257, 13.223], [0.771, 5.001, 12.294], [10.271, 7.116, 8.216], [10.006, 3.238, 6.686], [3.122, 9.414, 14.998], [5.989, 3.458, 11.894], [5.298, 10.439, 6.003], [6.013, 5.587, 10.641], [6.943, 2.234, 11.443], [10.113, 4.796, 7.131], [2.876, 5.554, 6.837], [8.895, 7.682, 8.875], [7.059, 2.059, 9.859], [8.405, 2.679, 12.002], [5.944, 9.792, 10.405], [10.412, 9.798, 10.528], [1.973, 6.575, 16.057], [8.03, 8.326, 7.67], [3.794, 4.338, 10.366], [1.516, 6.285, 6.252], [7.551, 9.038, 12.424], [5.006, 0.773, 19.13], [4.183, 9.732, 8.169], [6.501, 0.962, 12.253], [0.881, 2.665, 6.036], [4.234, 6.1, 6.114], [9.286, 8.818, 9.94], [2.939, 8.024, 12.909], [3.492, 9.246, 10.566], [2.632, 5.419, 9.999], [3.01, 3.944, 6.644], [10.464, 6.344, 6.793], [6.355, 4.455, 5.429], [4.367, 0.51, 7.207], [9.737, 5.237, 12.371], [0.52, 0.265, 9.352], [6.313, 6.379, 9.261], [2.219, 2.569, 6.955], [7.271, 3.165, 5.843], [0.426, 1.876, 9.117], [5.295, 7.63, 9.214], [9.401, 7.14, 5.786], [5.075, 1.674, 8.109], [7.854, 7.365, 18.999], [9.14, 10.144, 22.373], [5.097, 6.288, 16.887], [0.367, 7.402, 19.212], [5.639, 8.681, 20.979], [10.053, 1.895, 15.152], [2.14, 0.904, 20.793], [2.14, 3.429, 20.981], [7.39, 0.938, 22.748], [8.612, 8.888, 14.099], [8.562, 0.39, 14.682], [10.049, 7.924, 16.604], [7.389, 7.562, 21.269], [3.888, 6.188, 22.74], [8.774, 3.824, 14.815], [6.714, 6.865, 15.772], [2.14, 10.146, 22.374], [3.891, 8.996, 22.8], [9.138, 0.898, 20.79], [4.918, 5.442, 18.639], [8.36, 10.165, 17.732], [6.266, 2.112, 15.65], [3.986, 10.037, 19.315], [7.579, 2.205, 19.274], [9.16, 1.266, 18.688], [3.89, 0.938, 22.744], [2.14, 8.679, 20.982], [4.92, 7.466, 14.552], [5.64, 6.155, 20.788], [1.598, 3.298, 17.82], [3.889, 2.313, 21.273], [9.139, 3.424, 20.984], [5.64, 4.897, 22.369], [7.386, 3.748, 22.799], [3.888, 7.564, 21.271], [1.242, 8.987, 15.641], [7.388, 8.996, 22.796], [7.224, 3.68, 16.255], [3.787, 7.072, 19.13], [0.391, 3.745, 22.799], [4.208, 2.178, 19.231], [5.64, 10.147, 22.373], [9.141, 8.675, 20.981], [0.387, 6.186, 22.749], [9.394, 8.543, 18.357], [8.269, 5.741, 16.652], [9.143, 6.148, 20.788], [2.098, 10.383, 18.796], [2.134, 6.152, 20.79], [3.89, 3.747, 22.799], [8.048, 6.846, 14.175], [1.989, 6.723, 18.164], [0.389, 7.559, 21.274], [0.8, 3.338, 15.995], [7.128, 0.413, 16.283], [8.684, 2.102, 16.796], [0.39, 8.995, 22.801], [7.389, 6.189, 22.74], [6.643, 4.431, 18.141], [2.139, 4.896, 22.372], [7.388, 2.311, 21.274], [0.212, 2.56, 19.104], [0.55, 0.314, 15.774], [0.39, 2.31, 21.273], [5.639, 3.43, 20.979], [7.118, 8.891, 15.623], [6.243, 4.947, 14.947], [0.064, 10.159, 19.004], [5.642, 0.904, 20.792], [9.14, 4.896, 22.373], [0.387, 0.936, 22.745], [2.021, 8.749, 17.596], [3.717, 5.677, 14.795], [0.375, 5.158, 17.866], [1.622, 5.168, 13.597], [5.014, 9.598, 12.997], [3.098, 4.719, 18.073], [10.383, 5.627, 15.687], [0.036, 8.48, 14.085], [5.893, 0.481, 17.853], [7.766, 4.88, 13.203], [8.711, 5.275, 18.804]]}, "structure_after_r2SCAN": {"cell_angstrom": [10.5, 10.5, 28.0], "elements": "O Si O O O O O O O O O O O Si Si Si O O Si Si O O O O Si Si O Si Si O Si O Si O O O O Si O Si Si O O O Si O O O O O Si O O O O O O O Si O Si O Si O O Si Si Si Si O O O O Hf O O O Hf O O O Hf O O Hf O O Hf Hf O O Hf O O O O Hf O O O O Hf Hf O Hf O Hf Hf O Hf O O O Hf O O Hf O O Hf O O O Hf Hf O Hf O O O O Hf Hf O O Hf O O O O O Hf O O Gd O O O O Sm O O Gd Sm", "tags": "1001100011101111001100100000111001101100011111010110100111100001110011001211212221112211222111111221212222212112122211212211211122122112211122211111111111", "positions_angstrom": [[9.694, 0.357, 11.6], [8.002, 7.991, 6.085], [7.133, 3.147, 7.456], [7.886, 6.624, 9.536], [1.167, 4.994, 10.697], [8.863, 3.274, 5.548], [6.727, 7.056, 5.699], [1.797, 2.548, 8.535], [1.024, 8.904, 11.209], [4.473, 5.307, 12.813], [2.76, 6.883, 10.717], [3.029, 1.208, 6.621], [1.974, 1.644, 17.625], [6.302, 9.906, 12.037], [9.838, 1.972, 11.867], [2.514, 8.317, 11.378], [7.755, 9.486, 5.424], [6.931, 1.698, 5.199], [4.885, 4.664, 11.45], [4.044, 8.815, 13.902], [6.109, 5.636, 7.831], [7.339, 0.576, 7.56], [0.087, 2.548, 10.547], [2.779, 5.827, 8.437], [5.842, 5.8, 6.244], [6.678, 1.872, 8.327], [9.803, 2.257, 8.004], [6.895, 0.259, 6.001], [4.751, 9.122, 9.571], [0.098, 2.332, 13.206], [0.656, 5.186, 12.22], [10.271, 7.116, 8.216], [10.006, 3.238, 6.686], [3.107, 9.566, 14.949], [5.888, 3.417, 11.825], [5.298, 10.439, 6.003], [5.96, 5.557, 10.601], [6.938, 2.263, 11.427], [10.113, 4.796, 7.131], [2.876, 5.554, 6.837], [8.895, 7.682, 8.875], [7.064, 2.049, 9.844], [8.392, 2.777, 11.925], [5.972, 9.777, 10.422], [10.389, 9.827, 10.532], [1.848, 6.879, 15.975], [8.03, 8.326, 7.67], [3.675, 4.35, 10.418], [1.516, 6.285, 6.252], [7.554, 9.048, 12.53], [4.82, 1.048, 19.004], [4.183, 9.732, 8.169], [6.585, 0.974, 12.242], [0.881, 2.665, 6.036], [4.234, 6.1, 6.114], [9.282, 8.827, 9.931], [2.932, 8.098, 12.91], [3.488, 9.286, 10.555], [2.576, 5.474, 10.003], [3.01, 3.944, 6.644], [10.464, 6.344, 6.793], [6.355, 4.455, 5.429], [4.367, 0.51, 7.207], [9.626, 5.427, 12.351], [0.512, 0.278, 9.349], [6.297, 6.385, 9.26], [2.219, 2.569, 6.955], [7.271, 3.165, 5.843], [0.427, 1.886, 9.123], [5.291, 7.643, 9.208], [9.401, 7.14, 5.786], [5.075, 1.674, 8.109], [7.666, 7.571, 18.854], [8.967, 10.416, 22.249], [4.963, 6.604, 16.866], [0.194, 7.656, 19.095], [5.467, 8.952, 20.856], [9.979, 2.027, 15.11], [1.967, 1.175, 20.669], [1.968, 3.7, 20.858], [7.218, 1.209, 22.625], [8.631, 8.964, 14.227], [8.506, 0.476, 14.698], [9.758, 8.232, 16.436], [7.216, 7.833, 21.146], [3.715, 6.46, 22.617], [8.595, 3.933, 14.688], [6.659, 7.006, 15.865], [1.968, 10.417, 22.251], [3.718, 9.268, 22.677], [8.965, 1.169, 20.666], [4.777, 5.682, 18.564], [8.142, 10.391, 17.75], [6.195, 2.222, 15.488], [3.815, 10.307, 19.198], [7.507, 2.592, 19.151], [9.021, 1.493, 18.594], [3.717, 1.21, 22.621], [1.967, 8.95, 20.858], [4.922, 7.592, 14.505], [5.468, 6.426, 20.664], [1.471, 3.545, 17.73], [3.717, 2.585, 21.15], [8.967, 3.695, 20.861], [5.467, 5.169, 22.246], [7.214, 4.019, 22.676], [3.716, 7.836, 21.148], [1.232, 9.117, 15.558], [7.216, 9.267, 22.672], [7.095, 3.794, 16.166], [3.605, 7.304, 19.046], [0.218, 4.016, 22.676], [4.024, 2.459, 19.12], [5.468, 10.418, 22.249], [8.969, 8.946, 20.858], [0.214, 6.458, 22.626], [9.19, 8.751, 18.261], [8.187, 5.794, 16.626], [8.97, 6.419, 20.665], [1.905, 10.591, 18.737], [1.961, 6.424, 20.667], [3.718, 4.019, 22.675], [8.06, 6.942, 14.28], [1.834, 6.942, 18.092], [0.217, 7.83, 21.151], [0.669, 3.5, 15.929], [7.002, 0.546, 16.201], [8.586, 2.272, 16.711], [0.218, 9.266, 22.677], [7.216, 6.46, 22.617], [6.374, 4.612, 17.958], [1.967, 5.168, 22.249], [7.216, 2.582, 21.151], [0.004, 2.886, 18.991], [0.518, 0.451, 15.617], [0.218, 2.581, 21.15], [5.467, 3.702, 20.855], [7.003, 9.022, 15.63], [6.108, 5.14, 14.986], [-0.116, 10.399, 18.904], [5.47, 1.176, 20.669], [8.967, 5.167, 22.249], [0.215, 1.207, 22.621], [1.829, 8.964, 17.526], [3.666, 5.832, 14.803], [0.326, 5.39, 17.784], [1.556, 5.313, 13.494], [4.989, 9.706, 12.955], [2.994, 4.955, 17.896], [10.205, 5.913, 15.448], [0.035, 8.469, 14.044], [5.744, 0.782, 17.75], [7.582, 5.07, 13.151], [8.66, 5.231, 18.77]]}, "notes_on_the_results": {"known_limit": "Where our DFT code holds a lanthanide's 4f shell in the core, it uses pslibrary's PAW files with an added f projector. That projector was set by agreement with VASP, so a repeat in VASP isn't wholly independent. "}, "run_times": ["melt and quench of 2 cells with the learned potential PET-MAD, 64 runs (154 atoms): 2,703 to 4,880 s each on 4 vCPUs (AMD EPYC).", "r²SCAN relaxation in VASP, 128 runs (154 atoms): 825 to 3,685 s each on 16 vCPUs (AMD EPYC, Intel Xeon).", "HSE06 single point in VASP, 4 runs (154 atoms): 1,452 to 1,565 s each on 16 vCPUs (AMD EPYC)."]}